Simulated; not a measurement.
{"formula": "Mg5ZnIn8", "space_group": "I-4", "property": "optical response and colour of a metal", "method": {"name": "r²SCAN", "program": "dft", "known_error": "In our tests on 21 metals, its reflectance near 633 nm missed the measured one by 4 percentage points in the median, but by 19 to 28 in copper, TiN and AuAl₂, and in an earlier test by 38 in VN."}, "notes": ["The spectrum is that of independent particles, without local fields or spin–orbit coupling. The free electrons' damping isn't calculated, but taken as 0.1 eV. The transitions between bands are smeared by 0.1 eV, and their lifetimes, which would smooth peaks and dips, are left out.", "A reflectance is a flat surface's at normal incidence, and the colour is that of its mirror reflection in daylight. They and ε are means over polarisations. The film is free-standing and has that mean ε, and the sunlight is AM1.5G. The sphere is far smaller than the wavelength, and a value for a range is a mean over photon energy.", "The lowest plasmon is taken as the first energy at which ε₁ rises through zero with an ε₂ under 2, or under 5 if that zero is sharp. The strongest peak of energy loss can lie far higher. Over 8 eV ε₁ often grazes zero, so the plasmon can be many eV wide, and another zero could have counted. Its energy hasn't been tested against measurement."], "structure": {"cell": {"a": 8.923, "c": 8.429}, "sites": [["Mg", "2a", 0, 0, 0], ["Mg", "8g", 0.0963, 0.1725, 0.6135], ["Zn", "2c", 0, 0.5, 0.25], ["In", "8g", 0.0562, 0.3408, 0.9301], ["In", "8g", 0.1253, 0.2104, 0.2585]], "relaxed_in": "r²SCAN", "starting_structure": "a calculated one from the Alexandria database"}, "values": {"unscreened_plasma_energy_of_free_electrons_eV": 5.45, "least_unscreened_plasma_energy_over_polarisations_eV": 4.3, "polarisation_of_plasmon_and_onset": "across c", "lowest_plasmon_eV": 11.3, "interband_onset_eV": null, "reflectance_percent": {"450 nm": 85, "550 nm": 83, "633 nm": 83, "650 nm": 83}, "permittivity_at_633_nm": {"ε1": -33, "ε2": 24}, "interband_ε2": {"0.5 eV": 172, "0.75 eV": 119, "1 eV": 84, "1.25 eV": 62, "1.5 eV": 42, "2 eV": 22, "3 eV": 6.4, "5 eV": 1.3}, "plasmonic_quality_−ε1/ε2_at_633_nm": 1.4, "colour_CIELAB": {"L*": 93, "a*": 0, "b*": -1, "C*": 1}, "sunlight_absorbed_by_an_opaque_piece_percent": 16, "daylight_through_a_10_nm_film_percent": 14, "width_of_hyperbolic_range_eV": 0.0, "absorption_of_a_small_sphere_in_water_um2_per_um3": {"400 to 700 nm": 5.9, "700 to 1350 nm": 1.6}, "mean_interband_ε2_from_800_to_2500_nm": 89}, "ground_state": {"method": "r²SCAN", "program": "dft", "energy_above_hull_meV_per_atom": 91, "magnetic_order": "none"}, "notes_on_the_results": {"notes": ["The free electrons' plasma energy is 5.45 eV (5.9 across c and 4.3 along c). The plasmon is given for light polarised across c, where the crystal conducts best. With the transitions between bands, the lowest plasmon lies at 11.30 eV, where that polarisation's ε₁ rises through zero and ε₂, with the free electrons' part, is 0.15.", "For light polarised across c, the ε₂ of the transitions between bands is already over 1 at 0.3 eV, the lowest energy that is looked at, so no onset is given. A clear window, in which it stays under 1 just above the plasmon, is looked for only where the plasmon lies under 5 eV.", "The absorption of a small sphere of it in water has no strong, clear peak between 0.5 and 5 eV, but rises to 121 μm² per μm³ by 5 eV. The sphere's plasmon needs ε₁ near −3.5 and a small ε₂."]}, "run_times": {"this_property": ["r²SCAN single point with independent-particle optics (14 atoms, 192 k-points, 178 bands, k·p interpolation between the k-points): 4.5 min on 4 vCPUs (Intel Xeon)."]}}